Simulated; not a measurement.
{"formula": "MnZrF6·5H2O", "space_group": "C2", "property": "band gap and magnetic moments under pressure", "method": {"name": "r²SCAN+U+rVV10 (U = 1.7 eV on Mn), from cells of slightly less and more volume with the shape and atoms relaxed, at 0 K", "program": "dft", "known_error": "In our tests of r²SCAN on nine mostly stiff crystals without moments, the gap's dE/d ln V was on average 1.0 eV from the measured one and its dE/dP 7 meV per GPa, though a soft crystal's error per GPa can be many times that, and those tests say nothing of a magnet's slopes."}, "notes": ["Its molecules, chains or layers are only weakly bound to one another, so the modulus, and any slope per GPa, is rough.", "The remaining notes are on the crystal's structure and ground state.", "In our tests on five chlorides and bromides, the gap in r²SCAN with a U was up to 1.5 eV too narrow. We have tested no fluoride, whose gap may be several eV too narrow.", "r²SCAN+U+rVV10 can choose the wrong magnetic order, or give one to a crystal that really has none."], "caution": "Some of these results are doubtful; see the notes after them.", "structure": {"cell": {"a": 15.563, "b": 7.482, "c": 8.67, "beta": 122.87}, "sites": [["Mn", "4c", 0.2284, 0.0005, 0.771], ["Zr", "2a", 0, 0.2499, 0], ["Zr", "2a", 0, 0.7515, 0], ["O", "4c", 0.1226, 0.488, 0.503], ["O", "4c", 0.1286, 0.7693, 0.7163], ["O", "4c", 0.128, 0.2261, 0.7118], ["O", "4c", 0.2061, 0.9988, 0.5087], ["O", "4c", 0.2449, 0.5004, 0.9465], ["H", "4c", 0.0659, 0.2133, 0.7157], ["H", "4c", 0.0675, 0.7906, 0.7211], ["H", "4c", 0.076, 0.4896, 0.3689], ["H", "4c", 0.1145, 0.3109, 0.6128], ["H", "4c", 0.1143, 0.6031, 0.5467], ["H", "4c", 0.1407, 0.9762, 0.3959], ["H", "4c", 0.1694, 0.6789, 0.812], ["H", "4c", 0.1943, 0.0018, 0.0613], ["H", "4c", 0.2064, 0.3931, 0.8783], ["H", "4c", 0.239, 0.4908, 0.515], ["F", "4c", 0.0097, 0.5014, 0.1435], ["F", "4c", 0.0203, 0.1839, 0.2437], ["F", "4c", 0.0248, 0.8187, 0.2484], ["F", "4c", 0.0897, 1.0003, 0.0683], ["F", "4c", 0.1501, 0.6866, 0.1136], ["F", "4c", 0.1503, 0.315, 0.1129]], "relaxed_in": "r²SCAN+U+rVV10 (U = 1.7 eV on Mn)", "starting_structure": "a calculated one from the Materials Project"}, "values": {"gap_slope_with_pressure_meV_per_GPa": -120, "gap_slope_with_log_volume_eV": 4.78, "least_direct_gap_slope_with_log_volume_eV": 4.75, "log_moment_slope_with_log_volume": 0.01, "hydrostatic_bulk_modulus_GPa": 40.0}, "ground_state": {"method": "r²SCAN+U+rVV10", "program": "dft", "energy_above_hull_meV_per_atom": 0, "band_gap_eV": 4.5, "magnetic_order": "antiferromagnetic"}, "notes_on_the_results": {"notes": ["With 2% less and more volume (steps of 0.02 in ln V), and the shape and atoms relaxed, in the same magnetic order, the pressure changes by +0.84 and −0.76 GPa, which is a bulk modulus of 40.0 GPa. Each 1% of volume changes a by 0.25%, b by 0.18% and c by 0.47%, and the angles too.", "The r²SCAN+U+rVV10 gap changes by −95 meV when squeezed and by +96 meV when stretched, so dE/d ln V is 4.78 eV and dE/dP is −119.7 meV per GPa.", "The least direct gap changes by −94 meV when squeezed and by +96 meV when stretched, so its dE/d ln V is 4.75 eV and its dE/dP is −118.9 meV per GPa.", "The integral of the spin density's size, which is 0.22 μB per atom, changes by −0.01% when squeezed and by +0.01% when stretched, so d ln m/d ln V is 0.01.", "Its elastic constants didn't settle whether the structure is mechanically stable, and these results are for it with its symmetry kept."]}, "run_times": {"this_property": ["r²SCAN+U+rVV10 relaxation in a fixed cell, 7 runs (46 atoms, 120 k-points, spin-polarised): from 1.9 min (1 step) to 5.1 min (6 steps) on 16 vCPUs (AMD EPYC), summing to 27 min.", "r²SCAN+U+rVV10 single point with band energies, 3 runs (46 atoms, 120 k-points, bands at 50 k-points, spin-polarised): 89 s to 2.3 min each on 16 vCPUs (AMD EPYC), summing to 5.3 min.", "Together these used 8.6 vCPU-hours."]}}